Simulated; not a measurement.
{"formula": "DyAsS", "space_group": "Pnma", "property": "plasma frequency and Fermi velocity", "method": {"name": "r²SCAN", "program": "Our DFT code and BoltzTraP2 26.3.1", "known_error": "In our tests on 28 metals, its plasma frequencies missed the measured ones by 13% in the median and were mostly too high, most of all in the magnets Fe and FeSn, at 1.7 and 2.6 times the measured."}, "notes": ["The remaining notes are on the crystal's structure and ground state.", "Dy is calculated as trivalent, with its 4f electrons held in the core, so their moment and levels are left out. Its PAW file is pslibrary's, regenerated with an added f projector that was set by agreement with VASP."], "caution": "Some of these results are doubtful; see the notes after them.", "values": {"plasma_frequency_eV": null, "rms_fermi_velocity_1e5_m_per_s": null, "resistivity_times_mean_free_path_1e-16_ohm_m2": null}, "structure": {"cell": {"a": 16.946, "b": 3.811, "c": 3.84}, "sites": [["Dy", "4c", 0.1456, 0.25, 0.2347], ["As", "4c", 0.0014, 0.25, 0.7165], ["S", "4c", 0.3129, 0.25, 0.2371]], "relaxed_in": "r²SCAN", "starting_structure": "a calculated one from the Open Quantum Materials Database"}, "ground_state": {"method": "r²SCAN", "program": "our DFT code", "energy_above_hull_meV_per_atom": 0, "magnetic_order_without_4f_moments": "none"}, "notes_on_the_results": {"notes": ["The sums over the Fermi surface are at 300 K, without spin–orbit coupling. The plasma frequency is Drude's, unscreened. All electrons are taken to have one mean free path λ, which isn't calculated. Correlations that make electrons heavier are left out. The figures below failed a check, so they are only a guide, and aren't given as values.", "The plasma frequency is 0.75 eV along b, 0.44 along c and 0.08 along a, with a root mean square of 0.50. The root-mean-square velocity is 4.99 × 10⁵ m/s. On their own k-mesh, these sums have 0.008 states per eV and atom at the Fermi level.", "The resistivity times λ is 569 × 10⁻¹⁶ Ω m² along b, 1200 along c and 24000 along a, with a harmonic mean of 1100. A product of over 999 isn't given as a value, since it is only rough, and the k-mesh's noise can make it far too low.", "With under 0.02 states per eV and atom at the Fermi level the sums are unsure, since the k-meshes may miss or misjudge such small pockets of carriers. The valence and conduction bands overlap by next to nothing, if at all, so the number of carriers depends strongly on the temperature.", "These figures aren't settled: between the two densest k-meshes that were used, the lowest, the middle and the highest plasma frequency differ by 0.01, 0.02 and 0.05 eV, and their root mean square by 6%.", "A plasma frequency under 0.2 eV may be mostly the k-mesh's noise.", "These figures fail our check of the slopes at some points, where the interpolated ones are about 11% too shallow.", "The remaining notes are on the crystal's structure and ground state.", "Only estimates put some other structures of this formula higher, so one may still be lower. They rest on stored DFT results in VASP's r²SCAN, shifted by a fit to the scale of our DFT code's r²SCAN. Only the shift depends on structures that a learned potential relaxed.", "The ground state's bands, in r²SCAN, touch or overlap only slightly, and that functional can close a real gap."]}, "run_times": {"this_property": ["Our DFT code, r²SCAN single point with band energies, 26 runs (12 atoms, 98 k-points): from 8 s (bands at 70 k-points) to 89 s (bands at 1,602 k-points) on 16 vCPUs, summing to 17 min.", "BoltzTraP2, band interpolation and Boltzmann transport, 5 runs (12 atoms): from 3 s (4 bands, 168 irreducible k-points) to 38 s (6 bands, 2,672 irreducible k-points) on 4 vCPUs (AMD EPYC), summing to 64 s.", "BoltzTraP2, band interpolation and Boltzmann transport, 2 runs (12 atoms, 6 bands): 3.2 min (7,050 irreducible k-points) and 20 min (14,415 irreducible k-points) on 32 vCPUs.", "Together these used 17 vCPU-hours."]}}